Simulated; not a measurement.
{"formula": "InAs", "space_group": "F-43m", "property": "a dopant's or impurity's charge states, levels and formation energy", "of": {"defect": "interstitial Au"}, "series": ["Guests between the atoms in InAs (F-43m)", "Au between the atoms in different crystals"], "results": {"r²SCAN+rVV10": {"method": {"name": "r²SCAN+rVV10 supercell at one k-point, searched from several starting structures in PBEsol, corrected for its size, and set against HSE06's band edges, with the energies of the states that are stable or nearly so from a larger supercell of 128 atoms at four k-points", "program": "VASP 6.6.1 for the supercells and the alignment of the band edges, and our DFT code for the host's permittivities, gap in HSE06 and competing phases, with our own scripts for the search, the relaxations and the size correction", "known_error": "As it's run here, against 10 measured levels of interstitials (all in Si or Ge), this method was 0.08 eV off on average, or 7% of the gap (18% at worst), where guessing mid-gap is 27% off. Any that it didn't find in the gap (2) count as at its edge. That passed our mark. As it's run here, against 33 measured levels of 4d and 5d metals on a site (21 in Si or Ge), this method was 0.18 eV off on average, or 14% of the gap (35% at worst), and mostly too high, where guessing mid-gap is 26% off. Any that it didn't find in the gap (5) count as at its edge. That passed our mark. For impurities of all sorts it missed our pass mark in Ge, since it lacked over a fifth of the levels and it often mistook the change from one guest to another: 29 levels were 24% of the gap off on average, and mostly too high. The tests of the method as it's run here weren't blind: the calculation, and our rules for which values count, were refined after results on those cases had been seen, though nothing was fitted to them. Formation energies were checked only for 8 interstitial 3d metals in Si, and were 0.43 eV (16%) from measured ones on average, and mostly too low.", "formation_energies": "They are VASP's, all lowered by 0.01 eV, which is our DFT code's difference from it on single points at a charge of +1, each with its own elements. That is because VASP's PAW files here are lighter."}, "values": {"host_band_gap_in_HSE06_eV": 0.43, "stable_charges": [1, 0], "transition_levels": [{"charges": "+1/0", "rests_on": "a hydrogen-like model with r²SCAN's band mass", "above_valence_band_eV": 0.42, "below_conduction_band_eV": 0.0, "kind": "shallow donor"}], "formation_energy_with_fermi_level_at_valence_band_top_eV": {"+1": 1.07, "0": 1.49}, "formation_energy_with_fermi_level_in_mid_gap_eV": 1.28, "growth_for_these_energies": {"favours_the_defect": "most", "chemical_potentials_from_elements_at_0_K_eV": {"Au": 0.0}, "in_equilibrium_with": ["elemental Au"]}}, "bader_charges": {"method": "Bader's partition of r²SCAN+rVV10's density in our DFT code, on VASP's structures and spins, in units of e. They are usually much smaller than formal charges.", "by_the_cell's_charge": {"+1": {"guest": -0.34, "nearest_neighbours": [{"element": "In", "count": 3, "mean_charge": 0.86, "in_the_perfect_crystal": 0.84}, {"element": "As", "count": 3, "mean_charge": -0.72, "in_the_perfect_crystal": -0.84}]}}}, "second_code": {"method": "Our DFT code repeated the stable states in r²SCAN+rVV10 as single points on VASP's structures and spins, with its own PAW files and its own energies of the elements. It then searched each for a lower electronic state, with the spin free and the atoms held. The structures, the band edges, any change in a larger supercell and any hydrogen-like estimate are taken from the first calculation, so those aren't checked.", "formation_energy_from_the_elements_in_mid_gap": {"VASP_eV": 1.29, "dft_eV": 1.28, "difference_as_percent": -0.9}, "search_by_charge": {"+1": "It found no state more than 0.05 eV lower."}}}, "HSE06": {"method": {"name": "HSE06 supercell at one k-point, with the atoms relaxed from where r²SCAN+rVV10 left them after a search in PBEsol, and corrected for its size, with r²SCAN+rVV10's changes of energy in a larger supercell of 128 atoms at four k-points", "program": "Our DFT code, after the semilocal runs in VASP 6.6.1, with our own scripts for the search, the relaxations and the size correction", "known_error": "As it's run here, against 9 measured levels of interstitials (all in Si or Ge), this method was 0.13 eV off on average, or 12% of the gap (28% at worst), where guessing mid-gap is 26% off. Any that it didn't find in the gap (2) count as at its edge. That missed our pass mark, since it lacked over a fifth of the levels. It gave no value for 1 more. As it's run here, against 33 measured levels of 4d and 5d metals on a site (21 in Si or Ge), this method was 0.12 eV off on average, or 10% of the gap (32% at worst), and mostly too high, where guessing mid-gap is 26% off. Any that it didn't find in the gap (6) count as at its edge. That passed our mark. For impurities of all sorts it missed our pass mark in Ge, since it lacked over a fifth of the levels and it often mistook the change from one guest to another: 30 levels were 24% of the gap off on average, and mostly too high. The tests of the method as it's run here weren't blind: the calculation, and our rules for which values count, were refined after results on those cases had been seen, though nothing was fitted to them."}, "values": {"host_band_gap_eV": 0.43, "stable_charges": [1, 0], "transition_levels": [{"charges": "+1/0", "rests_on": "a hydrogen-like model with r²SCAN's band mass", "above_valence_band_eV": 0.43, "below_conduction_band_eV": 0.0, "kind": "shallow donor"}]}}, "DD-RSH-CAM": {"method": {"name": "DD-RSH-CAM supercell at one k-point, with the atoms relaxed from where r²SCAN+rVV10 left them after a search in PBEsol, and corrected for its size, with r²SCAN+rVV10's changes of energy in a larger supercell of 128 atoms at four k-points", "program": "Our DFT code, after the semilocal runs in VASP 6.6.1, with our own scripts for the search, the relaxations and the size correction", "known_error": "As it's run here, against 9 measured levels of interstitials (all in Si or Ge), this method was 0.23 eV off on average, or 20% of the gap (54% at worst), and mostly too high, where guessing mid-gap is 26% off. Any that it didn't find in the gap (2) count as at its edge. That missed our pass mark, since it lacked over a fifth of the levels. It gave no value for 1 more. As it's run here, against 31 measured levels of 4d and 5d metals on a site (21 in Si or Ge), this method was 0.17 eV off on average, or 13% of the gap (32% at worst), and mostly too high, where guessing mid-gap is 25% off. Any that it didn't find in the gap (6) count as at its edge. That passed our mark. It gave no value for 2 more. For impurities of all sorts it missed our pass mark in Ge, since it lacked over a fifth of the levels and it often mistook the change from one guest to another: 30 levels were 23% of the gap off on average, and mostly too high. The tests of the method as it's run here weren't blind: the calculation, and our rules for which values count, were refined after results on those cases had been seen, though nothing was fitted to them."}, "values": {"host_band_gap_eV": 0.53, "stable_charges": [1, 0], "transition_levels": [{"charges": "+1/0", "rests_on": "a hydrogen-like model with r²SCAN's band mass", "above_valence_band_eV": 0.53, "below_conduction_band_eV": 0.0, "kind": "shallow donor"}]}}}, "agreement": "The functionals r²SCAN+rVV10, HSE06 and DD-RSH-CAM agree that this defect can turn positive (a donor level), and that it is stable at a charge of +1 and 0. A level counts here however deep it is, and needn't dope the crystal. The one level that can be compared is (+1/0): r²SCAN+rVV10, HSE06 and DD-RSH-CAM make it shallow by the same hydrogen-like model, and differ by 2% of the gap. These results aren't independent: the hybrids start from r²SCAN+rVV10's structures and spins, or from each other's, and try no other charge, and r²SCAN+rVV10 takes HSE06's band edges.", "formation_energy_from_the_elements_in_mid_gap": {"about": "The guest comes from its element at 0 K, and any atom that it replaces returns to its own, so no compound limits their chemical potentials. The Fermi level is in the middle of HSE06's gap, and each method has its own lowest charge there. The elements have r²SCAN's structures and magnetic orders in each method, but for weak moments and moves worth under 0.05 eV, and any change that r²SCAN found in a larger supercell is added in each. Unless it's noted otherwise, the r²SCAN and rev-vdW-DF2 values are VASP's, shifted by our DFT code's difference from it on single points in r²SCAN. The HSE06 value comes from the same code and supercells as its levels, with no dispersion forces. The rev-vdW-DF2 value comes from single points in VASP on r²SCAN's structures and spins, at each charge within 0.5 eV of the lowest in r²SCAN. HSE06's and rev-vdW-DF2's formation energies haven't been checked against measurements.", "r²SCAN+rVV10": {"program": "VASP, shifted towards our DFT code", "charge": 1, "energy_eV": 1.28}, "HSE06": {"program": "our DFT code", "charge": 1, "energy_eV": 1.24, "by_charge_with_fermi_level_at_valence_band_top_eV": {"+1": 1.03}}, "rev-vdW-DF2": {"program": "VASP, shifted towards our DFT code", "charge": 1, "energy_eV": 1.28}, "agreement": {"on_the_sign": "they agree", "spread_eV": 0.04, "spread_as_percent_of_the_mean_size": 3}}, "explaining_quantities": {"about": "These are for the first supercell, and the charges that came out stable, except those whose energy is only an estimate. Each functional relaxes from the last one's structure, and stops once it's predicted to gain under 8 meV more (16 in r²SCAN, after its first step), so distances may be a few hundredths of an Å off its own minimum, or still the last one's. One k-point can split bonds that should be equal, by as much as 6% for a soft centre in a narrow gap, and so a splitting of that size doesn't show a real distortion. A guest's move off its site may be false too. Orbitals are Kohn–Sham ones at the supercell's one k-point, which misses the band edges, and count from that functional's own valence-band top with no correction for the cell's charge, so they aren't transition levels. The nearest atoms needn't all be bonded.", "host_band_edges_on_r²SCAN+rVV10's_structure_with_the_mean_potentials_aligned": {"r²SCAN+rVV10": {"valence_band_top_eV": 0.0, "conduction_band_bottom_eV": 0.13}, "HSE06": {"valence_band_top_eV": -0.16, "conduction_band_bottom_eV": 0.26}}, "host_static_permittivity_in_HSE06_principal_values": [14.7, 14.7, 14.7], "r²SCAN+rVV10": {"moments_and_shares": "within VASP's atomic spheres", "by_charge": {"+1": {"no_atom_moved_in_this_functional": true, "nearest_atoms_Å": {"As": [2.6, 2.6, 2.6], "In": [2.75, 2.78, 2.78]}, "largest_move_of_a_host_atom_Å": 0.2, "the_cell's_moment_μB": 0, "highest_filled_orbital": {"eV": -0.08, "percent_on_the_guest": 3}, "lowest_empty_orbital": {"eV": 1.47, "percent_on_the_guest": 7}}}}, "HSE06": {"moments_and_shares": "Hirshfeld's and Voronoi's, in our DFT code", "by_charge": {"+1": {"nearest_atoms_Å": {"As": [2.6, 2.61, 2.61], "In": [2.75, 2.78, 2.78]}, "largest_move_of_a_host_atom_Å": 0.2, "the_cell's_moment_μB": 0, "highest_filled_orbital": {"eV": -0.14, "percent_on_the_guest": 2}, "lowest_empty_orbital": {"eV": 1.88, "percent_on_the_guest": 5}}}}, "DD-RSH-CAM": {"moments_and_shares": "Hirshfeld's and Voronoi's, in our DFT code", "by_charge": {"+1": {"nearest_atoms_Å": {"As": [2.61, 2.61, 2.61], "In": [2.76, 2.78, 2.79]}, "largest_move_of_a_host_atom_Å": 0.21, "the_cell's_moment_μB": 0, "highest_filled_orbital": {"eV": -0.13, "percent_on_the_guest": 1}, "lowest_empty_orbital": {"eV": 1.95, "percent_on_the_guest": 6}}}}}, "structure": {"host": {"relaxed_in": "r²SCAN+rVV10", "relaxed_by": "our DFT code", "cell": {"a": 6.082}, "sites": [["In", "4a", 0, 0, 0], ["As", "4c", 0.25, 0.25, 0.25]], "starting_structure": "a measured one from the Crystallography Open Database"}, "defect_in_r²SCAN+rVV10": {"supercell_vectors_Å": [[9.123, 0.0, -9.123], [0.0, 9.123, -9.123], [9.123, 9.123, 0.0]], "the_16_nearest_atoms_from_the_guest_by_charge_Å": {"+1": [["As", 0.96, 2.21, -0.97], ["As", -2.22, -0.94, -0.97], ["As", 0.97, -0.95, 2.22], ["In", -0.68, -2.57, 0.69], ["In", 2.6, 0.7, 0.69], ["In", -0.69, 0.71, -2.6], ["As", -2.08, 2.07, 2.07], ["In", -0.59, 0.61, 3.67], ["In", -0.59, 3.68, 0.59], ["In", -3.68, 0.61, 0.58], ["In", 2.34, -2.33, -2.35], ["As", 0.88, -3.96, -0.89], ["As", 3.97, -0.88, -0.89], ["As", 0.87, -0.88, -3.98], ["As", -2.22, -3.96, 2.22], ["As", 3.99, 2.24, 2.23]]}}}, "notes": {"on all the methods": ["Charges from +3 to −1 were calculated, in a supercell of 54 atoms whose images lie 12.9 Å apart. There, at one mean-value k-point, away from Γ, VASP relaxed 19 defect structures with PBEsol, and then, with r²SCAN+rVV10, the best at each charge that the defect held. A relaxation stops, often at its first step in the second functional, once it is predicted to gain under 4 meV more in the first or 8 meV in the second (16 after its first step), and that gain is counted. One that runs out of steps may have up to 50 meV left. The size correction (after Kumagai and Oba) uses a static permittivity of 14.7, from our DFT code's perturbation theory with HSE06. Of the structures in PBEsol, 4 began from random places, at a charge of +1. Where PBEsol left other forms near the best there, the lowest few were relaxed in r²SCAN+rVV10 too. Last, two in PBEsol began from the best structure of a nearby charge. That stage found no clearly lower state that is counted. Since the first supercell's size can decide between close structures, one more of them, at a charge of +1, was relaxed in r²SCAN+rVV10 in a larger one too. No clearly lower state came of that.", "Only its likeliest places and some random ones were calculated, so a lower one may have been missed.", "A guest that takes a host atom's site, and leaves that atom between the others, can count as this defect too, but the search often misses such forms. The values aren't compared with those of the two as separate defects, which may cost less.", "With so narrow a gap in r²SCAN the bands are far from parabolic, so the band mass is rough, and so is a shallow level's depth.", "Only the nearest neighbours are listed, so longer bonds may be left out.", "Every value leaves out spin–orbit coupling, which in r²SCAN+rVV10 narrows the host's gap by 0.11 eV (80%). It is strong in the 5d shell of Au, so any level or spin that involves that shell is less sure.", "The host was relaxed with its symmetry kept. On a coarser k-mesh that both codes took, VASP's gap with the supercell's PAW files differs from our DFT code's in HSE06 by −0.006 eV (−1.5%), and in DD-RSH-CAM by −0.042 eV (−7.8%). The conduction-band bottom is set by our DFT code's gap, so depths below it from VASP's cells would change by as much against VASP's own.", "DD-RSH-CAM's share of exact exchange comes from the electronic permittivity in HSE06, since r²SCAN nearly closes the gap, and wasn't made self-consistent. Fitted to the screening in the random-phase approximation on r²SCAN's bands, its inverse range is 1.17 Å⁻¹.", "Spin–orbit coupling closes the host's gap in r²SCAN, or nearly does, and may invert its bands, so that gap's change may understate how far the edges move.", "The search can still miss a lower structure. In 91 settled defects of a random sample, twelve further random starting structures at each charge that they held lowered the least energy at some Fermi level by over 0.1 eV in 11, in r²SCAN's first supercell. The median of those falls was 0.4 eV (17% of the gap), and the largest 1.9 eV. Counting unstable charges too, 27 of 424 states fell by over 0.1 eV. This record's values include no such further random structures.", "To scale any error here, 0.1 eV is 23% of this crystal's gap in HSE06. The tests and other runs of ours that the methods' notes cite mostly used earlier builds of the programs."], "on r²SCAN+rVV10": ["Aligned by the mean electrostatic potential, HSE06's valence-band top lies 0.16 eV below r²SCAN+rVV10's, and its conduction-band bottom 0.14 eV above r²SCAN+rVV10's, whose gap is 0.13 eV with the supercell's settings. Unless it is said below, a deep level stays put while those edges move, so its depth changes by that edge's shift.", "With r²SCAN+rVV10, VASP also relaxed the states that are stable or nearly so in a larger supercell, of 128 atoms whose images lie 17.2 Å apart, and corrected them likewise. That changed their energies by +0.11 eV at +1. In that cell they and the perfect crystal were last relaxed with four k-points in place of one, which by itself changed their energies by up to 0.05 eV. The results include those changes, while the structures are the first cell's. Any other charge takes the change of the nearest one that was repeated. Counting from the valence-band top, the first cell alone gave (+1/0) shallow, under 0.01 eV from the conduction-band bottom by a hydrogen-like model. A still larger cell might move the formation energy by up to as much again, either way.", "The level (+1/0) is shallow: no deeper state of its electron was found by a search that began in PBEsol, and a hydrogen-like model with a calculated band mass of 0.046 free-electron masses binds it by under 0.01 eV.", "At a charge of +1, it has 3 As at 2.60 Å and 3 In at 2.75 to 2.78 Å.", "Where Au has a partly filled d or f shell, its levels are less sure, since r²SCAN misplaces such a shell.", "With the Fermi level at the valence-band top, the formation energy is 3.88 eV at a charge of −1. By these runs that charge is never stable, and in a larger cell the defect may not keep it.", "The chemical potentials rest on energies at 0 K in r²SCAN+rVV10, by our DFT code, of the elements, the host and any competing phases, each relaxed within its symmetry and searched for lower magnetic states in small cells. Those phases were picked from lists of known and predicted crystals by earlier calculations and learned potentials' estimates, so one may have been missed. Unmeasured cells that seem to be only the host with a little of the guest weren't counted."], "on HSE06": ["Our DFT code then relaxed the perfect cell and three of the defect's structures in HSE06, on the same lattice but without dispersion forces. The perfect cell's atoms hardly moved. The valence-band top is the perfect cell's highest level, moved by HSE06's step from its k-point to the true top, and the gap of 0.4 eV is HSE06's by our DFT code.", "At each structure's end our DFT code searched for a lower electronic state, with the net spin free. The atoms were held in that search, so it can miss a state that is lower only once they have moved. For the states that count it found none more than 0.03 eV lower.", "With r²SCAN+rVV10, VASP also relaxed the states that are stable or nearly so in a larger supercell, of 128 atoms whose images lie 17.2 Å apart, and corrected them likewise. That changed their energies by +0.11 eV at +1. In that cell they and the perfect crystal were last relaxed with four k-points in place of one, which by itself changed their energies by up to 0.05 eV. HSE06 wasn't run in that cell, and its energies at those charges are given the same changes. Any other charge takes the change of the nearest one that was repeated.", "As the Fermi level rises through the gap, the defect's charge goes from +1 to 0. (+1/0) is shallow: no deeper state of its electron was found, and a hydrogen-like model with a calculated band mass of 0.046 free-electron masses binds it by under 0.01 eV. No negative state was found to be stable in the gap.", "Counting from the valence-band top, the study from r²SCAN+rVV10's energies, in the same gap, has (+1/0) shallow, under 0.01 eV from the conduction-band bottom by a hydrogen-like model.", "At a charge of +1, it has 3 As at 2.61 Å and 3 In at 2.75 to 2.78 Å.", "The defect's own relaxation in HSE06 gained 0.01 eV at +1, 0.01 eV at 0 and 0.00 eV at −1.", "Where Au has a partly filled d or f shell, its levels are less sure, since its starting structures and spins come from semilocal functionals, and a hybrid too can misplace such a shell.", "A shallow level's depth isn't the hybrid's own, since the model takes the mass and permittivity that the study in r²SCAN used."], "on DD-RSH-CAM": ["Our DFT code then relaxed the perfect cell and three of the defect's structures in DD-RSH-CAM, on the same lattice but without dispersion forces. The perfect cell's atoms hardly moved. The valence-band top is the perfect cell's highest level, moved by DD-RSH-CAM's step from its k-point to the true top, and the gap of 0.5 eV is DD-RSH-CAM's by our DFT code. DD-RSH-CAM's share of exact exchange falls from 100% at short range to 8% at long range, which is the inverse of the crystal's electronic permittivity, and is half way between at 0.4 Å.", "At each structure's end our DFT code searched for a lower electronic state, with the net spin free. The atoms were held in that search, so it can miss a state that is lower only once they have moved. For the states that count it found none more than 0.03 eV lower.", "With r²SCAN+rVV10, VASP also relaxed the states that are stable or nearly so in a larger supercell, of 128 atoms whose images lie 17.2 Å apart, and corrected them likewise. That changed their energies by +0.11 eV at +1. In that cell they and the perfect crystal were last relaxed with four k-points in place of one, which by itself changed their energies by up to 0.05 eV. DD-RSH-CAM wasn't run in that cell, and its energies at those charges are given the same changes. Any other charge takes the change of the nearest one that was repeated.", "As the Fermi level rises through the gap, the defect's charge goes from +1 to 0. (+1/0) is shallow: no deeper state of its electron was found, and a hydrogen-like model with a calculated band mass of 0.046 free-electron masses binds it by under 0.01 eV. No negative state was found to be stable in the gap.", "Counting from the valence-band top, the study from r²SCAN+rVV10's energies, in HSE06's gap of 0.4 eV, has (+1/0) shallow, under 0.01 eV from the conduction-band bottom by a hydrogen-like model.", "At a charge of +1, it has 3 As at 2.61 Å and 3 In at 2.76 to 2.79 Å.", "The defect's own relaxation in DD-RSH-CAM gained 0.01 eV at +1, 0.01 eV at 0 and 0.00 eV at −1.", "Where Au has a partly filled d or f shell, its levels are less sure, since its starting structures and spins come from semilocal functionals, and a hybrid too can misplace such a shell.", "A shallow level's depth isn't the hybrid's own, since the model takes the mass and permittivity that the study in r²SCAN used."]}, "run_times": ["HSE06 single point, with a search for lower states, in our DFT code (54 atoms): 222 s on 8 vCPUs (AMD EPYC).", "HSE06 relaxation, with a search for lower states, in our DFT code (54 atoms): 117 s on 8 vCPUs (AMD EPYC).", "HSE06 band edges of the host in our DFT code (2 atoms): 5 s on 16 vCPUs (AMD EPYC).", "HSE06 relaxation, with a search for lower states, in our DFT code, 3 runs (55 atoms): 13 to 26 s each on one H200.", "DD-RSH-CAM single point, with a search for lower states, in our DFT code (54 atoms): 244 s on 8 vCPUs (AMD EPYC).", "DD-RSH-CAM relaxation, with a search for lower states, in our DFT code (54 atoms): 112 s on 8 vCPUs (AMD EPYC).", "DD-RSH-CAM band edges of the host in our DFT code (2 atoms): 6 s on 16 vCPUs (AMD EPYC).", "DD-RSH-CAM relaxation, with a search for lower states, in our DFT code, 3 runs (55 atoms): 22 to 39 s each on one H200.", "HSE06 single point of a reference in our DFT code (1 atoms): 9 s on 8 vCPUs (AMD EPYC).", "r²SCAN+rVV10 single point, with a search for lower states, in our DFT code, 2 runs (54 to 55 atoms): 44 to 94 s each on 8 vCPUs (AMD EPYC, Intel Xeon).", "r²SCAN+rVV10 single point of a reference in our DFT code (1 atoms): 5 s on 8 vCPUs (AMD EPYC)."]}